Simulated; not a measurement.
{"formula": "NH4AgMoS4", "space_group": "I-4", "property": "Raman spectrum", "method": {"name": "harmonic modes at Γ, from force constants by displacements in r²SCAN+rVV10, and Born charges and Raman tensors by perturbation theory in r²SCAN, with Placzek's formula for a powder's areas at 532 nm and 300 K, off resonance", "program": "The DFT code, with our own scripts for the modes, their symmetries and their areas", "known_error": "In our tests on 40 insulators, half of 110 measured Raman lines were met within 1.4%, and nine in ten within 7%; none of those crystals had an imaginary mode at Γ."}, "notes": ["Strongest means of largest area. Widths aren't calculated, and a narrow line may stand taller.", "A mode whose frequency is imaginary or zero has no Raman strength.", "Only a few kinds of bond are examined in naming a mode's motion, so it may also stretch others.", "An imaginary frequency means that in r²SCAN+rVV10 the crystal would distort along that vibration.", "A negative frequency is an imaginary one.", "Stability away from Γ wasn't calculated.", "The remaining notes are on the crystal's structure and ground state.", "r²SCAN+rVV10 puts Cu's and Ag's filled d levels too high, so such a compound's gap is typically 0.6 to 1.1 eV too narrow, and can close."], "caution": "Some of these results are doubtful; see the notes after them.", "values": {"lines_allowed_by_symmetry": 22, "strongest_line_cm-1": null, "strongest_line_percent_of_area": null, "strongest_line_efficiency_1e-9_per_cm_per_sr": null, "total_efficiency_1e-9_per_cm_per_sr": null, "lines": [{"frequency_cm-1": -165, "symmetry": "E", "area_percent_of_strongest": null, "kinetic_energy_and_motion": "H 96%; turns NH₄ groups"}, {"frequency_cm-1": 46, "symmetry": "B", "area_percent_of_strongest": null, "kinetic_energy_and_motion": "N 73%, H 22%; shifts NH₄ groups"}, {"frequency_cm-1": 61, "symmetry": "E", "area_percent_of_strongest": null, "kinetic_energy_and_motion": "Ag 56%, S 27%"}, {"frequency_cm-1": 94, "symmetry": "A", "area_percent_of_strongest": null, "kinetic_energy_and_motion": "S 100%"}, {"frequency_cm-1": 153, "symmetry": "E", "area_percent_of_strongest": null, "kinetic_energy_and_motion": "N 35%, S 32%, Mo 19%"}, {"frequency_cm-1": 157, "symmetry": "B", "area_percent_of_strongest": null, "kinetic_energy_and_motion": "Ag 63%, S 19%, Mo 18%"}, {"frequency_cm-1": 182, "symmetry": "E", "area_percent_of_strongest": null, "kinetic_energy_and_motion": "S 52%, N 30%"}, {"frequency_cm-1": 183, "symmetry": "B", "area_percent_of_strongest": null, "kinetic_energy_and_motion": "S 100%"}, {"frequency_cm-1": 208, "symmetry": "E", "area_percent_of_strongest": null, "kinetic_energy_and_motion": "S 86%"}, {"frequency_cm-1": 235, "symmetry": "A", "area_percent_of_strongest": null, "kinetic_energy_and_motion": "H 99%; turns NH₄ groups"}, {"frequency_cm-1": 249, "symmetry": "A", "area_percent_of_strongest": null, "kinetic_energy_and_motion": "S 99%"}, {"frequency_cm-1": 269, "symmetry": "B", "area_percent_of_strongest": null, "kinetic_energy_and_motion": "S 77%, Mo 20%"}, {"frequency_cm-1": 449, "symmetry": "A", "area_percent_of_strongest": null, "kinetic_energy_and_motion": "S 100%; stretches Mo–S"}, {"frequency_cm-1": 451, "symmetry": "B", "area_percent_of_strongest": null, "kinetic_energy_and_motion": "S 66%, Mo 33%; stretches Mo–S"}, {"frequency_cm-1": 456, "symmetry": "E", "area_percent_of_strongest": null, "kinetic_energy_and_motion": "S 65%, Mo 34%; stretches Mo–S"}, {"frequency_cm-1": 1376, "symmetry": "B", "area_percent_of_strongest": null, "kinetic_energy_and_motion": "H 86%; bends NH₄ groups"}, {"frequency_cm-1": 1431, "symmetry": "E", "area_percent_of_strongest": null, "kinetic_energy_and_motion": "H 85%; bends NH₄ groups"}, {"frequency_cm-1": 1635, "symmetry": "A", "area_percent_of_strongest": null, "kinetic_energy_and_motion": "H 100%; bends NH₄ groups"}, {"frequency_cm-1": 1693, "symmetry": "B", "area_percent_of_strongest": null, "kinetic_energy_and_motion": "H 100%; bends NH₄ groups"}, {"frequency_cm-1": 3278, "symmetry": "A", "area_percent_of_strongest": null, "kinetic_energy_and_motion": "H 100%; stretches N–H symmetrically"}, {"frequency_cm-1": 3351, "symmetry": "B", "area_percent_of_strongest": null, "kinetic_energy_and_motion": "H 92%; stretches N–H antisymmetrically"}, {"frequency_cm-1": 3361, "symmetry": "E", "area_percent_of_strongest": null, "kinetic_energy_and_motion": "H 92%; stretches N–H antisymmetrically"}], "optical_modes_by_where_symmetry_allows_them": {"Raman": "6A", "Raman and infrared": "8B + 8E"}, "mean_electronic_permittivity": 5.6}, "structure": {"cell": {"a": 7.889, "c": 5.778}, "sites": [["Ag", "2a", 0, 0, 0], ["Mo", "2b", 0, 0, 0.5], ["N", "2c", 0, 0.5, 0.25], ["H", "8g", 0.0444, 0.4022, 0.3506], ["S", "8g", 0.121, 0.7976, 0.7069]], "relaxed_in": "r²SCAN+rVV10", "starting_structure": "a calculated one from the Materials Project"}, "ground_state": {"method": "r²SCAN+rVV10", "program": "dft", "energy_above_hull_meV_per_atom": 56, "magnetic_order": "none"}, "notes_on_the_results": {"notes": ["Its lines under 50 cm⁻¹ aren't counted among the strongest, in the shares or in the efficiencies. They lie close to the laser's own line, and their areas go nearly as the inverse square of an unsure frequency. As calculated, and in percent of the strongest line above 50 cm⁻¹, the area is 2 at 46 cm⁻¹.", "By the unsettled areas, the line of largest area above 50 cm⁻¹, at 449 cm⁻¹ and of symmetry A, has an efficiency of 4028 × 10⁻⁹ per cm and steradian, and 40% of the area of all the transverse lines above 50 cm⁻¹. Together, they have 9975 × 10⁻⁹ per cm and steradian.", "No strongest line or area counts as a value, since the structure is unstable as calculated.", "In the vibration at 449 cm⁻¹, with the largest move of an atom taken as 0.1 Å, the first-order changes of length include +0.10 Å for Mo–S (2.21 Å long) and +0.04 Å for Ag–S (2.52 Å long).", "With a least direct gap of only 1.73 eV in r²SCAN+rVV10, the Raman strengths are rough, and in our test a gap of 1.2 eV gave ZnO the wrong strongest line. They grow fast as a gap narrows, so any error in the gap shows in them, and a laser of 2.33 eV that is near the real gap, or above it, gives other strengths, by resonance.", "Polar modes are given at their transverse frequencies, with only the Raman area that is scattered within about 15 cm⁻¹ of those. Their longitudinal and oblique waves scatter at other frequencies, up to 3372 cm⁻¹, and are left out of the lines, the total and the shares."]}, "run_times": {"this_property": ["r²SCAN+rVV10 finite-difference Γ-point phonons with their ground state (11 atoms, 96 k-points): 89 s on 16 vCPUs (Intel Xeon).", "r²SCAN DFPT permittivity and Born charges with their ground state (11 atoms, 96 k-points, further k-points of its own for the field's response): 10 s on 16 vCPUs (AMD EPYC).", "r²SCAN DFPT Raman tensors and χ⁽²⁾ with their ground state (11 atoms, 4×4×4 k-mesh, further k-points of its own for the field's response): 95 s on 16 vCPUs (Intel Xeon).", "Together these used 52 vCPU-minutes."]}}